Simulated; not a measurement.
{"formula": "ZrNi5", "space_group": "F-43m", "property": "surface energy and work function", "of": {"face": "(1 1 0)", "termination": "half a plane of Ni, with ZrNi3 at 1.18 Å beneath it as cut"}, "method": {"name": "r²SCAN on a slab", "program": "dft", "known_error": "In our r²SCAN tests on four faces of Fe and Ni, work functions were 0.25 to 1.0 eV too low, and Fe's mean surface energy matched measurement; other magnets' are untested."}, "notes": ["Those differ slightly, which adds to the error of any difference between the runs, and can by itself fail a check.", "The slab was started in the crystal's magnetic order, and no other was tried at the face.", "The surface stress is rough: in our test on one face of a metal, it went from 0.8 to 1.9 N/m with the mesh and the thickness.", "The moments are sizes, for each element's outermost atoms, however deep those lie. Each is within a sphere whose radius is about 0.4 of its atom's shortest bond, so a change in that bond at the face changes the value by that alone.", "The cut leaves half of one plane on each side, and a face that ends in a whole plane can have very different values.", "The cut breaks 41.6 Ni–Ni (2.32 to 2.75 Å) and 28.8 Zr–Ni (2.76 to 2.88 Å) bonds per nm², for the two new faces together.", "The slab is bare and stoichiometric. A learned potential (PET-OMat) chose its cut and starting positions, from which r²SCAN relaxed it. A reconstruction may have been missed, and no other thickness was tried.", "The remaining notes are on the crystal's structure and ground state.", "r²SCAN can give a metal moments that are too large, or that the real one lacks, and can choose the wrong order."], "values": {"surface_energy_J_per_m2": 2.41, "work_function_eV": 4.2, "tensile_surface_stress_averaged_over_directions_N_per_m": 1.9, "outer_atoms_move_out_from_slab_middle_A": {"Ni": -0.13}, "moment_within_spheres_of_topmost_atoms_μB": {"Ni": 0.56}, "their_moment_within_spheres_in_the_crystal_μB": {"Ni": 0.32}}, "structure": {"cell": {"a": 6.647}, "sites": [["Zr", "4a", 0, 0, 0], ["Ni", "4c", 0.25, 0.25, 0.25], ["Ni", "16e", 0.6235, 0.6235, 0.6235]], "relaxed_in": "r²SCAN", "starting_structure": "a calculated one from the Materials Project", "slab": {"atoms": 60, "thickness_A": 11.8, "surface_cell": {"a": 6.65, "b": 9.4, "gamma": 90.0}}}, "ground_state": {"method": "r²SCAN", "program": "dft", "energy_above_hull_meV_per_atom": 0, "magnetic_order": "ferromagnetic"}, "notes_on_the_results": {"notes": ["Another cut of this face gives 2.38 J/m², as the mean of its two sides."]}, "run_times": {"this_property": ["The learned potential PET-OMat, first guess at the structure, which DFT may not use (6 atoms): 11 s on 4 vCPUs (Intel Xeon).", "The learned potential PET-OMat, screening and relaxations of candidate slabs, 3 runs (at most 96 atoms): from 50 s (1 face) to 2.5 min (7 faces) on 16 vCPUs (AMD EPYC), summing to 4.2 min.", "r²SCAN relaxation in a fixed cell (18 atoms, 64 k-points, spin-polarised, cell with vacuum, 4 steps): 1.9 min on 4 vCPUs (Intel Xeon 6975P-C).", "r²SCAN relaxation in a fixed cell, 4 runs (spin-polarised, cell with vacuum): from 1.7 min (24 atoms, 64 k-points, 4 steps) to 6.3 min (36 atoms, 40 k-points, 5 steps) on 16 vCPUs, summing to 13 min.", "r²SCAN single point, 2 runs (spin-polarised): 2.0 min (6 atoms, 2,448 k-points) and 7.6 min (18 atoms, 144 k-points, cell with vacuum) on 4 vCPUs.", "r²SCAN single point, 4 runs (spin-polarised): from 6 s (24 atoms, 144 k-points, cell with vacuum) to 11 s (36 atoms, 84 k-points, cell with vacuum) on one H100 GPU, summing to 31 s.", "r²SCAN single point, 3 runs (spin-polarised): from 90 s (48 atoms, 81 k-points, cell with vacuum) to 4.1 min (12 atoms, 1,428 k-points) on 16 vCPUs, summing to 8.3 min.", "r²SCAN single point (6 atoms, 2,880 k-points, spin-polarised): 11 min on 4 vCPUs (Intel Xeon 6975P-C).", "r²SCAN relaxation in a fixed cell (60 atoms, 24 k-points, spin-polarised, cell with vacuum, 5 steps): 7.9 min on 16 vCPUs (Intel Xeon).", "r²SCAN single point, 2 runs (spin-polarised): 3.7 min (60 atoms, 54 k-points, cell with vacuum) and 5.4 min (12 atoms, 1,512 k-points) on 16 vCPUs.", "Together these used 13 vCPU-hours and 31 s of an H100.", "These runs were for 6 cuts of its faces together."]}}